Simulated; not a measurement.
{"formula": "Bi(NO3)3", "space_group": "P2_1/c", "property": "relaxed structure and formation energy", "method": {"name": "r²SCAN+rVV10", "program": "dft", "known_error": "On layered crystals in our tests, it missed measured formation enthalpies by 0.08 eV per atom and volumes by 1.9% on average. Its competing phases and elements may have used any of our builds. Put on one zero, their energies agreed within 0.13 meV per atom in nine of ten, but about one magnetic run in fifty ended in another state."}, "notes": ["A learned potential took the relaxation's first steps, and DFT finished it. No distortion of lower symmetry was looked for, except any that an order of spins or orbitals brings, so the crystal may be unstable against one.", "The values with spin–orbit coupling rest on a further run, with no atom moved. All the others leave it out. In our tests on four compounds of Pb, formation energies lay 0.12 eV per atom below measured enthalpies on average without the coupling, and 0.03 below with it.", "The hull is built from a list of measured and predicted phases of these elements, in the same method. Most of those were relaxed by a learned potential and then loosely by DFT, which in a few left the potential's cell as it was.", "Without spin–orbit coupling, which lowers free atoms of Tl, Pb, Bi and Po, the cohesive energy is too high.", "A label such as N1 counts that element's sites, in the structure's order.", "The formation energy is relative to rhombohedral Bi, N₂ molecules and O₂ molecules.", "Our list of phases has no other structure of this formula, so none was compared.", "Without spin–orbit coupling, a wide gap in r²SCAN+rVV10 of an oxide of Bi is typically within about 10% of the measured edge of absorption.", "With spin–orbit coupling a gap in r²SCAN+rVV10 is usually too narrow, so it needn't be nearer the real one than the gap without."], "caution": "Some of these results are doubtful; see the notes after them.", "values": {"formation_energy_eV_per_atom": -0.542, "energy_above_hull_meV_per_atom": 0, "cohesive_energy_eV_per_atom": 3.82, "band_gap_eV": 3.84, "gap_is_direct": true, "least_direct_gap_eV": 3.84, "density_g_per_cm3": 3.93, "volume_Å3_per_atom": 12.85, "magnetic_order": "none", "formation_energy_with_spin_orbit_eV_per_atom": -0.5, "band_gap_with_spin_orbit_eV": 3.51, "least_direct_gap_with_spin_orbit_eV": 3.52, "dimensions_of_bonding": 2, "is_polar": false, "nearest_neighbours_Å": {"N–O": 1.22, "Bi–O": 2.43}, "neighbours": {"Bi": "10 O at 2.43 to 2.77 Å", "N1, N2 and N3": "3 O at 1.22 to 1.30 Å", "O1, O2, O3, O4, O6, O7 and O8": "1 N at 1.23 to 1.27 Å and 1 Bi at 2.43 to 2.56 Å (N–O–Bi 94 to 140°)", "O5": "1 N at 1.30 Å and 2 Bi at 2.52 and 2.58 Å", "O9": "1 N at 1.22 Å and 1 Bi at 2.77 Å (N–O–Bi 91°)"}, "shortest_distances_of_other_pairs_Å": {"Bi–N": 2.83}, "lowest_mixture_of_other_formulas": [{"formula": "Bi(NO2)(NO3)4", "space_group": "I-4", "share_of_atoms": 0.769, "formation_energy_eV_per_atom": -0.414, "structure_is_by_analogy": true}, {"formula": "BiO(NO3)", "space_group": "Pcca", "share_of_atoms": 0.231, "formation_energy_eV_per_atom": -0.814, "structure_is_by_analogy": true}], "energy_above_that_mixture_meV_per_atom": -35}, "structure": {"cell": {"a": 10.906, "b": 6.281, "c": 9.77, "beta": 93.16}, "sites": [["Bi", "4e", 0.2335, 0.1536, 0.2166], ["N", "4e", -0.0018, 0.1324, 0.6581], ["N", "4e", 0.2924, 0.7149, 0.2021], ["N", "4e", 0.3843, 0.2092, 0.9744], ["O", "4e", 0.0399, 0.262, 0.5753], ["O", "4e", 0.0598, 0.0879, 0.7667], ["O", "4e", 0.1046, 0.5497, 0.8688], ["O", "4e", 0.2153, 0.6998, 0.6166], ["O", "4e", 0.2652, 0.217, 0.9596], ["O", "4e", 0.3224, 0.527, 0.1907], ["O", "4e", 0.3385, 0.6715, 0.7975], ["O", "4e", 0.4288, 0.1398, 0.0853], ["O", "4e", 0.4448, 0.2289, 0.3805]], "relaxed_in": "r²SCAN+rVV10", "before_relaxation": {"source": "a guess, made by putting other elements into another crystal's structure, and relaxing or resizing it with learned potentials", "space_group": "P2_1/c", "cell": {"a": 11.439, "b": 6.325, "c": 10.036, "beta": 92.95}, "sites": [["Bi", "4e", 0.2296, 0.1711, 0.2164], ["N", "4e", 0.006, 0.1067, 0.6731], ["N", "4e", 0.2848, 0.7386, 0.1983], ["N", "4e", 0.3719, 0.2162, 0.9717], ["O", "4e", 0.0479, 0.2258, 0.5877], ["O", "4e", 0.0654, 0.0648, 0.7777], ["O", "4e", 0.0945, 0.5339, 0.8497], ["O", "4e", 0.2147, 0.6734, 0.6129], ["O", "4e", 0.2591, 0.2339, 0.9583], ["O", "4e", 0.3129, 0.5526, 0.1867], ["O", "4e", 0.3256, 0.6508, 0.7939], ["O", "4e", 0.4139, 0.164, 0.0837], ["O", "4e", 0.4303, 0.248, 0.3756]]}}, "notes_on_the_results": {"notes": ["Through its 10 O, Bi shares edges with 4 N, and corners with 2 Bi and 2 N. Through their 3 O, N1 and N2 each share an edge with 1 Bi, and a corner with 1 Bi. Through its 3 O, N3 shares edges with 2 Bi.", "The strongest bonds, judged by their lengths, form layers, and the shortest contact between those is O–O at 2.93 Å.", "The relaxed crystal is itself among the listed phases, one built by analogy with a form of YN₃O₉.", "No moments survive from a start with parallel spins.", "The band gap is direct, at a point near k = (0, 0.4, 0). Here k is in the reciprocal axes of the conventional cell.", "Its band edges weren't searched for again with spin–orbit coupling, so its gap with that may be too wide."]}, "run_times": {"relaxation_and_ground_state": ["The learned potential PET-MAD, first guess at the structure, which DFT may not use (52 atoms): 29 s on 4 vCPUs (AMD EPYC).", "r²SCAN+rVV10 single point, 2 runs (52 atoms): 5 s (12 k-points) and 17 s (16 k-points, spin-polarised) on 16 vCPUs (AMD EPYC).", "r²SCAN+rVV10 relaxation, 2 runs (52 atoms): 22 s (60 k-points, 2 steps) and 42 s (16 k-points, 13 steps) on 16 vCPUs (AMD EPYC).", "r²SCAN+rVV10 single point with band energies, 2 runs (52 atoms, 18 k-points): 16 s (bands at 17 k-points) and 23 s (bands at 66 k-points) on 16 vCPUs (AMD EPYC).", "r²SCAN+rVV10+SOC single point with band energies (52 atoms, 12 k-points, bands at 15 k-points): 35 s on 16 vCPUs (AMD EPYC).", "Together these used 45 vCPU-minutes."]}}